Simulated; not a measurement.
{"formula": "Ag4AuZn4", "space_group": "I4/mmm", "property": "Mössbauer parameters", "of": {"nucleus": "197Au"}, "method": {"name": "r²SCAN", "program": "dft", "known_error": "Those of linear gold(I) were 11 to 38% too small, and those of square-planar gold(III) up to 1.9 mm/s off, most of all where the measured one is near zero."}, "notes": ["Spin–orbit coupling is left out, which can move the gradients at and beside Au. In our tests it moved some heavy elements' by next to nothing, and Bi's in Bi₂Se₃ by over half."], "values": {"sites": {"Au": {"isomer_shift_mm_per_s": null, "quadrupole_splitting_mm_per_s": -0.81, "Vzz_1e21_V_per_m2": -7.66, "asymmetry": 0, "Vzz_axis": "along c"}}}, "structure": {"cell": {"a": 8.278, "c": 4.174}, "sites": [["Ag", "8h", 0.3294, 0.3294, 0], ["Au", "2a", 0, 0, 0], ["Zn", "8i", 0.3376, 0, 0]], "relaxed_in": "r²SCAN", "starting_structure": "a calculated one from the Alexandria database"}, "ground_state": {"method": "r²SCAN", "program": "dft", "energy_above_hull_meV_per_atom": 49, "magnetic_order": "none"}, "notes_on_the_results": {"notes": ["The parameters are for atoms at rest. Velocities are for the γ ray of 77.3 keV. The splitting has the sign of eQVzz, for the ground level's tabulated quadrupole moment Q of +547 mb (Stone, IAEA, INDC(NDS)-0833, 2021).", "At Au the isomer shift comes out as +1.47 mm/s.", "At Au, a coarser mesh of k-points changes the quadrupole splitting by 0.06 mm/s.", "By Löwdin's projections in the DFT code, Au's d orbitals hold 9.80 electrons, and dxy + dx²−y² − (dxz + dyz)/2 − dz² is −0.01, with z along the axis of Vzz. These counts move charge from anions to cations, so they compare only between sites with like neighbours, and to about 0.03 electron. A positive imbalance makes Vzz more positive, but uneven p orbitals, which aren't counted, often outweigh it.", "The isomer shift is against a source in Pt, from the density at the nucleus by a straight line that is fitted to the measured shifts of 12 sites. It misses those by nearly a fifth of their range, so the shift isn't given as a value.", "The remaining notes are on the crystal's structure and ground state.", "Another structure of this formula, one from Alexandria in space group I4/mmm too but with its atoms arranged differently, lies 22 meV per atom below the crystal."]}, "run_times": {"this_property": ["r²SCAN single point with electric field gradients (9 atoms, 2,880 k-points): 56 s on 4 vCPUs (Intel Xeon).", "r²SCAN single point with electric field gradients on a coarser k-mesh as a check (9 atoms, 1,296 k-points): 39 s on 4 vCPUs (Intel Xeon).", "r²SCAN single point (9 atoms, 648 k-points): 49 s on 4 vCPUs (Intel Xeon).", "Together these used 9.6 vCPU-minutes."]}}